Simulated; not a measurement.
{"what": "the C 1s and Al 2p XPS lines at a defect", "defect": "a dangling bond on C, backed by three Si", "place": "1.1 Å into the 4H-SiC from interface 2, the C face, (000-1), of 4H-SiC under Al₂O₃", "stack": "Al₂O₃ on 4H-SiC(0001)", "model": "The clean cell has 285 atoms and is 11.1 × 11.1 Å in the plane. It repeats 12 Å of 4H-SiC and 12 Å of amorphous Al₂O₃, with no vacuum. The cell is a periodic stack of 12 Å of 4H-SiC(0001), at its own r²SCAN lattice in the plane, and 12 Å of amorphous Al₂O₃, of about 3.1 g/cm³. The channel's two faces have 13 Si–O, 7 C–Al, 6 C–O, 2 C–H and 2 Si–H bonds. The film has just enough oxygen to close every shell. The learned potentials NEP89 and PET-MAD melted the film and cooled it over about 90 ps, with restraints that kept the faces' chosen bonds, the layers and a small dipole, and kept it from crystallising. It was chosen from several such quenches for a clean gap and a weak field in the channel, in r²SCAN. r²SCAN made and undid 12 defects in it, to let it settle, and relaxed its atoms and its period. A real interface has many local structures, and this is only one model. The disorder of so small a cell leaves a built-in field of about 0.9 V/nm in the film, in HSE06, which shifts its levels with depth.", "method": "XPS binding energies by ΔSCF in VASP 6.6.1, with plane waves to 420 eV and PAW potentials, in the screened hybrid HSE06, the meta-GGA r²SCAN and the GGA PBEsol, each self-consistent. A binding energy is the total energy with one core electron taken from one atom, less the ground state's, with the atoms held. The valence electrons relax about the hole. The hole is spherical and has no spin, and the other core electrons are frozen, so there are no multiplets, spin–orbit splittings, satellites or widths. The structures were relaxed beforehand in our DFT code's HSE06. The runs have the one k-point (¼, ¼, ¼). The electron leaves the cell, and the hole's periodic images are removed by this study's own solution of Komsa and Pasquarello's model, with the layers' calculated optical permittivities. That leaves a lone hole at its nearest interface, with the thick layer on each side going on for ever, and with any layer of under 8.5 Å between them as it is. No layer has free carriers. The defect has the lowest form that a search found near its site, from starts that were built by rule or proposed by learned potentials. It's named as it was built, and its bonds show what it became. Only a few of the added and near atoms have a hole. Most near ones were picked for a bond to an added atom or for the largest change of their potential in our DFT code, so they aren't typical. Each charge has the spin that a search for lower electronic states found in our DFT code, and keeps it with the hole. Of the charges that stayed at the defect, those given are up to three that HSE06 has lowest as the Fermi level crosses the gap of 4H-SiC, with the one at its top, and the neutral one of a bare O vacancy. None under −4 was tried, and those over +4 only for some impurities and added protons. The defect's own images are removed by that model too, with static permittivities, and its cell is lined up with the clean stack at the far atoms. The PAW files are Al_GW, C, H, O and Si_GW. VASP's warning from BRMIX comes once, as a charged cell's run starts from neutral atoms' densities, and is harmless there. Where mixing didn't settle, a run went on by direct minimisation, and any error from FEXCP is that first try's.", "known_errors": "Against measurements, this study's HSE06 values (r²SCAN's at metals) were off on average by 0.32 eV (28.4%) in 55 shifts of atoms at interfaces or defects (with the right sign in 50 of the 51 of 0.3 eV or more), 0.33 eV (12.1%) in 16 shifts between layers (with the right sign in 16 of the 16 of 0.3 eV or more) and 0.42 eV (42% of a typical shift of 1 eV) in 38 lines counted from another element's or from a metal's Fermi level. Our marks are 25% with nine right signs in ten for each of the first two groups, and 0.5 eV for the third. By those, the first misses. Without GeO₂'s values, whose miss led us to change Ge's PAW file, the first group was 0.29 eV (26.6%) off, and the first misses. 49 more measured values have no calculated one. A measured peak's assignment to a bonding is itself often inferred, and some were measured on another shell, as Ga's and Ge's 3d. As a test of the frozen core, HSE06's shifts between gas molecules were set against all-electron ΔSCF in PySCF: C 1s was, on average over 6 shifts, 0.09 eV (2%) off, mostly too large; Al 2p was, on average over 2 shifts, 0.15 eV (12%) off. In r²SCAN, a cell of twice the area moved six shifts in three clean stacks by up to 0.04 eV (4% of a shift of 1 eV), and a 4 × 4 mesh of k-points by up to 0.01. A shift between two layers includes this model's interface dipole. Its error can only be judged from the band offsets, which have the functional's own error too. In our DFT code's HSE06 its barrier for holes from 4H-SiC into amorphous Al₂O₃, at its (0001) face, is 0.25 eV (14%) under one laboratory's measurement. Over this study's defects the size checks average 0.02, 0.03 and 0.07 eV at charges 0, ±1 and ±2 (about 9, 3 and 6% of the initial-state changes), though far-reaching forms have none. At ±3 and ±4, where few have one, the correction for the defect's images averages 0.4 eV (25%). No higher charge has one, so those are the least sure. ", "notes": ["An unpaired electron splits the lines of the atoms that it lies on, and the values are of the mean.", "No value is given where it wasn't run, as r²SCAN's hole had drawn electrons into an empty level. That is so in HSE06 for C14 in charge 0.", "No value is given where the hole pulls an empty level under the filled ones, and draws electrons into it, which sudden photoemission need not do. That is so in r²SCAN and PBEsol for C14 in charge 0."], "conventions": "A shift is positive where the binding energy is higher, and counts from a layer's mean line in the clean stack: C 1s from that of the 4H-SiC and Al 2p from that of the amorphous Al₂O₃. A mean line is that of the layer's regular inner atoms, with their mean initial state and the mean screening of up to three of them. A shift's initial-state part is that of the core's Kohn–Sham level in the ground state, and its final-state part is the rest, which comes from how the hole is screened. Each binding energy is calculated as a difference from the same line in a gas, and put on an absolute scale by the measured C 1s at 290.91 eV in CH₄ (as given in Huang, J. Chem. Theory Comput., 20, 7990, 2024) and Al 2p at 79.33 eV in Al(C₅H₇O₂)₃ (as given in Schaaf, Lawrence Berkeley Laboratory preprint LBL-4176, 1975, on an old scale that is probably about 0.2 eV low). A shift uses no measured value. The valence edge of 4H-SiC is its bulk's, at the layer's middle in the clean stack, in each functional's own bands, and a crystal's includes spin–orbit coupling. Its distance from this cell's last filled level is our DFT code's, with r²SCAN's for PBEsol. A measurement from the Fermi level is higher by that level's height over the edge. An IAO charge is an atom's charge in our DFT code's intrinsic atomic orbitals, in HSE06, without the hole. Atoms keep their numbers in the clean stack. A depth counts from the plane that divides two layers, which an interface's own atoms can lie on either side of. Interface 1 is the Si face, (0001), of 4H-SiC under Al₂O₃. Interface 2 is the C face, (000-1), of 4H-SiC under Al₂O₃. Added atoms follow the last. A change is an atom's binding energy with the defect, less its own in the clean stack. Places in Å count from the defect's centre, with z across the layers. A size check is what a cell of twice the area, relaxed again, would add to a line's initial-state part, going by the potential at that atom in our DFT code's HSE06. The values don't include it.", "mean_lines_of_the_clean_stack": [{"line": "C 1s", "layer": "4H-SiC", "inner_atoms": 45, "of_which_a_hole_counts_in_the_mean": 1, "shift_eV": "the zero", "C 1s binding energy from the valence edge of 4H-SiC, eV": {"HSE06": 281.5, "r²SCAN": 281.82, "PBEsol": 282.26}, "standard_deviation_of_their_initial_state_shifts_in_PBEsol_eV": 0.08, "slope_of_the_layer's_initial_state_shifts_along_z_in_PBEsol_eV_per_nm": -0.2, "part of the line that is screening by the other layers, in the continuum model, eV": 0.04}, {"line": "Al 2p", "layer": "amorphous Al₂O₃", "inner_atoms": 27, "of_which_a_hole_counts_in_the_mean": 3, "shift_eV": "the zero", "Al 2p binding energy from the valence edge of 4H-SiC, eV": {"HSE06": 74.03, "r²SCAN": 74.46, "PBEsol": 74.61}, "standard_deviation_of_their_initial_state_shifts_in_PBEsol_eV": 0.41, "slope_of_the_layer's_initial_state_shifts_along_z_in_PBEsol_eV_per_nm": 0.51, "part of the line that is screening by the other layers, in the continuum model, eV": -0.1}], "the_same_atoms_in_the_clean_stack": [{"atom": "C14", "place": "1.0 Å into the 4H-SiC from interface 2", "bonds_angstrom": {"H172": 1.09, "Si28": 1.865, "Si29": 1.867, "Si26": 1.87}, "iao_charge": -0.97, "C 1s shift, eV": {"HSE06": 0.18, "r²SCAN": 0.21, "PBEsol": 0.15}, "parts_of_PBEsol's_shift_eV": {"initial_state": -0.19, "final_state": 0.34}}, {"atom": "Al261", "place": "0.9 Å into the amorphous Al₂O₃ from interface 2", "bonds_angstrom": {"O225": 1.807, "O266": 1.814, "O168": 1.88, "C13": 1.986}, "iao_charge": 1.19, "Al 2p shift, eV": {"HSE06": -0.35, "r²SCAN": -0.38, "PBEsol": -0.36}, "parts_of_PBEsol's_shift_eV": {"initial_state": 0.22, "final_state": -0.58}}, {"atom": "C13", "place": "0.8 Å into the 4H-SiC from interface 2", "bonds_angstrom": {"Si16": 1.869, "Si28": 1.894, "Si25": 1.896, "Al261": 1.986}, "iao_charge": -1.08, "C 1s shift, eV": {"HSE06": 0.11, "r²SCAN": 0.1, "PBEsol": 0.11}, "parts_of_PBEsol's_shift_eV": {"initial_state": 0.07, "final_state": 0.04}}], "with_the_defect": [{"charge": "0", "net_spin_moment_mu_B": 1, "hirshfeld_spins_in_dft's_HSE06": {"C14": 0.58}, "Fermi levels at which our DFT code's HSE06 has it lowest of the charges that stayed at the defect, in eV over the valence edge of 4H-SiC where that layer comes nearest, in a gap of 3.13 eV": [0.0, 1.26], "place": "1.1 Å into the 4H-SiC from interface 2", "atoms_with_a_hole": [{"atom": "C14", "which": "0.0 Å from the defect's centre", "place": "1.1 Å into the 4H-SiC from interface 2", "bonds_angstrom": {"Si28": 1.845, "Si26": 1.849, "Si29": 1.851}, "bond_angles_degrees": [113, 114, 117], "iao_charge": -0.82, "size_check_eV": 0.0}, {"atom": "Al261", "which": "3.1 Å from the defect's centre", "place": "0.9 Å into the amorphous Al₂O₃ from interface 2", "bonds_angstrom": {"O266": 1.805, "O225": 1.811, "O168": 1.875, "C13": 1.99}, "iao_charge": 1.19, "Al 2p shift, eV": {"HSE06": -0.4, "r²SCAN": -0.44, "PBEsol": -0.45}, "parts_of_PBEsol's_shift_eV": {"initial_state": 0.15, "final_state": -0.6}, "change_eV": {"HSE06": -0.05, "r²SCAN": -0.06, "PBEsol": -0.09}, "parts_of_PBEsol's_change_eV": {"initial_state": -0.07, "final_state": -0.02}, "size_check_eV": 0.0}, {"atom": "C13", "which": "3.0 Å from the defect's centre", "place": "0.8 Å into the 4H-SiC from interface 2", "bonds_angstrom": {"Si16": 1.869, "Si28": 1.887, "Si25": 1.897, "Al261": 1.99}, "iao_charge": -1.08, "C 1s shift, eV": {"HSE06": 0.11, "r²SCAN": 0.08, "PBEsol": 0.06}, "parts_of_PBEsol's_shift_eV": {"initial_state": 0.06, "final_state": 0.0}, "change_eV": {"HSE06": -0.01, "r²SCAN": -0.02, "PBEsol": -0.05}, "parts_of_PBEsol's_change_eV": {"initial_state": -0.02, "final_state": -0.03}, "size_check_eV": 0.0}], "near_atoms_angstrom": {"C14": [0.0, 0.0, 0.0], "Si28": [1.26, -1.24, 0.52], "Si26": [-1.74, -0.52, 0.35], "Si29": [0.46, 1.74, 0.43], "C41": [-1.72, -0.49, 2.25], "C44": [0.43, 1.74, 2.3], "C43": [1.27, -1.23, 2.36], "C13": [0.87, -2.88, -0.32], "C3": [2.94, -0.73, -0.17], "C15": [-0.78, 2.95, -0.29], "Al261": [1.16, -1.96, -2.06], "C11": [-2.97, 0.69, -0.32], "C4": [2.08, 2.24, -0.34], "C10": [-2.15, -2.22, -0.32], "O266": [-0.44, -1.49, -2.77], "O168": [2.66, -0.96, -1.58], "Si58": [-1.29, 1.24, 2.86]}, "PBEsol's initial-state changes of the near atoms' lines, with no hole, eV": {"C14 1s": 0.47, "Si28 2p": -0.07, "Si26 2p": -0.03, "Si29 2p": -0.01, "C41 1s": 0.1, "C44 1s": 0.1, "C43 1s": 0.04, "C13 1s": -0.02, "C3 1s": -0.02, "C15 1s": 0.0, "Al261 2p": -0.07, "C11 1s": -0.01, "C4 1s": 0.0, "C10 1s": -0.02, "O266 1s": -0.04, "O168 1s": -0.04, "Si58 2p": 0.01}}, {"charge": "−1", "net_spin_moment_mu_B": 0, "Fermi levels at which our DFT code's HSE06 has it lowest of the charges that stayed at the defect, in eV over the valence edge of 4H-SiC where that layer comes nearest, in a gap of 3.13 eV": [1.27, 3.13], "place": "0.9 Å into the 4H-SiC from interface 2", "new_bonds_angstrom": {"C14–Al261": 2.33, "O256–Al261": 2.27}, "atoms_with_a_hole": [{"atom": "C14", "which": "0.0 Å from the defect's centre", "place": "0.9 Å into the 4H-SiC from interface 2", "bonds_angstrom": {"Si28": 1.824, "Si26": 1.85, "Si29": 1.853, "Al261": 2.332}, "iao_charge": -1.11, "C 1s shift, eV": {"HSE06": -1.24, "r²SCAN": -1.23, "PBEsol": -1.13}, "parts_of_PBEsol's_shift_eV": {"initial_state": -1.09, "final_state": -0.04}, "change_eV": {"HSE06": -1.42, "r²SCAN": -1.45, "PBEsol": -1.28}, "parts_of_PBEsol's_change_eV": {"initial_state": -0.9, "final_state": -0.38}, "size_check_eV": 0.01}, {"atom": "Al261", "which": "2.3 Å from the defect's centre", "place": "0.8 Å into the amorphous Al₂O₃ from interface 2", "bonds_angstrom": {"O266": 1.81, "O168": 1.909, "O225": 1.983, "C13": 2.123, "O256": 2.275, "C14": 2.332, "Si28": 2.492}, "iao_charge": 1.1, "Al 2p shift, eV": {"HSE06": -1.2, "r²SCAN": -1.19, "PBEsol": -1.15}, "parts_of_PBEsol's_shift_eV": {"initial_state": -0.43, "final_state": -0.72}, "change_eV": {"HSE06": -0.85, "r²SCAN": -0.81, "PBEsol": -0.8}, "parts_of_PBEsol's_change_eV": {"initial_state": -0.64, "final_state": -0.16}, "size_check_eV": 0.0}, {"atom": "C13", "which": "2.9 Å from the defect's centre", "place": "0.8 Å into the 4H-SiC from interface 2", "bonds_angstrom": {"Si16": 1.856, "Si28": 1.88, "Si25": 1.88, "Al261": 2.123}, "iao_charge": -1.08, "C 1s shift, eV": {"HSE06": -0.72, "r²SCAN": -0.71, "PBEsol": -0.65}, "parts_of_PBEsol's_shift_eV": {"initial_state": -0.63, "final_state": -0.02}, "change_eV": {"HSE06": -0.83, "r²SCAN": -0.81, "PBEsol": -0.76}, "parts_of_PBEsol's_change_eV": {"initial_state": -0.71, "final_state": -0.05}, "size_check_eV": -0.01}], "near_atoms_angstrom": {"C14": [0.0, 0.0, 0.0], "Si28": [1.18, -1.15, 0.79], "Si26": [-1.71, -0.45, 0.53], "Si29": [0.39, 1.7, 0.62], "Al261": [0.88, -1.36, -1.68], "C13": [0.8, -2.76, -0.09], "C3": [2.89, -0.64, 0.11], "O266": [-0.66, -1.38, -2.64], "C41": [-1.78, -0.43, 2.45], "O168": [2.66, -0.77, -1.31], "C4": [2.02, 2.3, -0.08], "C10": [-2.22, -2.16, -0.11], "C44": [0.36, 1.8, 2.5], "O256": [1.19, 0.6, -2.8], "C43": [1.21, -1.16, 2.61], "C15": [-0.83, 2.99, -0.08], "C11": [-3.02, 0.75, -0.09]}, "PBEsol's initial-state changes of the near atoms' lines, with no hole, eV": {"C14 1s": -0.9, "Si28 2p": -0.73, "Si26 2p": -0.45, "Si29 2p": -0.4, "Al261 2p": -0.64, "C13 1s": -0.71, "C3 1s": -0.53, "O266 1s": -0.72, "C41 1s": -0.34, "O168 1s": -0.67, "C4 1s": -0.38, "C10 1s": -0.43, "C44 1s": -0.3, "O256 1s": -0.17, "C43 1s": -0.47, "C15 1s": -0.26, "C11 1s": -0.34}}], "agreement_of_the_functionals_on_the_changes": {"margin": 0.1, "all methods": {"on_each_atom's_sign": {"agree": 3, "disagree": 0, "too_close_to_tell": 2}, "on_each_pair's_order": {"agree": 8, "disagree": 0, "too_close_to_tell": 2}}, "r²SCAN against HSE06": {"on_each_atom's_sign": {"agree": 3, "disagree": 0, "too_close_to_tell": 2}, "on_each_pair's_order": {"agree": 8, "disagree": 0, "too_close_to_tell": 2}, "mean_difference": 0.002, "mean_absolute_difference_as_percent_of_the_mean_size": 3.5, "mean_absolute_difference_in_changes_between_atoms_as_percent_of_their_mean_size": 4.7}, "PBEsol against HSE06": {"on_each_atom's_sign": {"agree": 3, "disagree": 0, "too_close_to_tell": 2}, "on_each_pair's_order": {"agree": 8, "disagree": 0, "too_close_to_tell": 2}, "mean_difference": 0.036, "mean_absolute_difference_as_percent_of_the_mean_size": 10.8, "mean_absolute_difference_in_changes_between_atoms_as_percent_of_their_mean_size": 13.0}}, "median minutes for one hole on 32 CPUs, with each functional starting from the last one's orbitals": {"PBEsol": 3.1, "r²SCAN": 3.6, "HSE06": 19.9}, "run_times": ["single points of the ground state in VASP, in PBEsol, then r²SCAN, then HSE06, 3 runs (284 to 285 atoms): 1,320 to 4,020 s each on 32 vCPUs (AMD EPYC).", "single points with a core hole in VASP, in PBEsol, then r²SCAN, then HSE06, 12 runs (284 to 285 atoms): 1,060 to 3,054 s each on 32 vCPUs (AMD EPYC, Intel Xeon).", "single points with a core hole in VASP, in PBEsol, then r²SCAN (284 atoms): 843 s on 32 vCPUs (AMD EPYC)."]}